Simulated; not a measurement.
{"formula": "Ca2CmNbO6", "space_group": "Pc", "property": "refractive index and optical absorption", "method": {"name": "r²SCAN by independent particles, moved to HSE06's gap, without excitons, local fields, phonons or spin–orbit coupling", "program": "dft", "known_error": "We have no test on magnets, and in our tests on 54 other crystals with direct gaps over 1.2 eV, it missed the refractive index measured below the gap by 3% on average."}, "notes": ["In a magnet one shift for all transitions is crude, and those within an ion's own shell, which colour many such crystals, are missing. If p, d or f levels of Cm form a band edge, spin–orbit coupling mixes them, which can brighten a weak or forbidden transition, though not one that parity forbids. r²SCAN misplaces the f levels of Cm, so the transitions from or to them are unreliable.", "Spin–orbit coupling, which is left out, narrows the band gap by an estimated 0.59 eV, and may move the onsets by as much.", "The onsets share the error of HSE06's gap. We have no test on such magnets, and in our tests on four magnetic dioxides of actinides HSE06 missed the measured gap by 0.3 eV on average.", "The remaining notes are on the crystal's structure and ground state.", "Nearly all the compounds of Cm from which the hull is built are copies of like elements' compounds, so a missing competing phase is likelier than usual.", "In a wide-gap oxide of Ti, V, Nb, Ta, Mo or W, the gap in r²SCAN is typically 0 to 15% below the measured edge of absorption, by our tests.", "With spin–orbit coupling a gap in r²SCAN is usually too narrow, so it needn't be nearer the real one than the gap without.", "r²SCAN can choose the wrong magnetic order, or give one to a crystal that really has none."], "caution": "The crystal's structure or ground state is in some doubt; see the notes after the results.", "values": {"refractive_index_at_long_wavelengths": 2.03, "electronic_permittivity": 4.13, "refractive_index_at_589_nm": 2.07, "refractive_index_at_589_nm_by_polarisation": {"at 15° from c": 2.05, "along b": 2.08, "at 20° from a": 2.09}, "birefringence_at_long_wavelengths": 0.041, "birefringence_at_589_nm": 0.045, "abbe_number": 35, "onset_of_direct_absorption_at_1_per_μm_eV": 5.13, "onset_above_band_gap_eV": 0.2, "onset_of_direct_absorption_at_10_per_μm_eV": 5.31, "direct_absorption_at_589_nm_per_μm": 0, "efficiency_of_an_ideal_solar_cell_0.5_μm_thick_by_direct_absorption_percent": 0.0}, "structure": {"cell": {"a": 5.587, "b": 5.881, "c": 9.827, "beta": 124.35}, "sites": [["Ca", "2a", 0, 0.1939, 0], ["Ca", "2a", 0.2292, 0.2462, 0.7465], ["Cm", "2a", 0.4565, 0.3102, 0.4907], ["Nb", "2a", 0.729, 0.2472, 0.2453], ["O", "2a", 0.0814, 0.0732, 0.3057], ["O", "2a", 0.39, 0.4274, 0.1943], ["O", "2a", 0.4942, 0.0401, 0.6744], ["O", "2a", 0.6208, 0.3049, 0.0182], ["O", "2a", 0.8322, 0.1904, 0.476], ["O", "2a", 0.9819, 0.474, 0.8217]], "relaxed_in": "r²SCAN", "starting_structure": "a guess, made by putting other elements into another crystal's structure, with its cell estimated from like compounds, by learned potentials and a fit to DFT's volumes"}, "ground_state": {"method": "r²SCAN", "program": "dft", "energy_above_hull_meV_per_atom": 1, "magnetic_order": "antiferromagnetic", "kind_of_order_is_decided_in_this_method": false}, "notes_on_the_results": {"notes": ["Every transition is moved up by 1.51 eV, which makes the least direct gap 5.06 eV, as in HSE06. The band gap in HSE06 is 4.93 eV, and without phonons nothing is absorbed between the two.", "The transition across r²SCAN's least direct gap is weak: its Kane energy 2|p|²/m is 0.04 eV, as a mean over polarisations. The first transition at that point whose mean Kane energy is 1 eV or more lies 1.37 eV higher.", "The polarisations' onsets lie close together: their spread, from where one reaches 1 per μm to where all do, is 0.04 eV.", "Up to 12 eV, the mean ε₂, smoothed by 0.1 eV, has peaks of 2.4 at 5.6 eV, 4.6 at 7.2 eV and 5.5 at 10.2 eV.", "The remaining notes are on the crystal's structure and ground state.", "The magnetic order is undecided, since the lowest states are too close to rank with confidence.", "The gap depends on the order: in r²SCAN and on the same k-points, another state, with a net moment of 7.0 μB per formula unit, has a gap that is 0.17 eV narrower.", "The ground state's band edges weren't searched for again with spin–orbit coupling, so its gap with that may be too wide."]}, "run_times": {"this_property": ["HSE06 single point with band energies (40 atoms, 12 k-points, bands at 4 k-points, spin-polarised): 6.7 min on 32 vCPUs (Intel Xeon).", "r²SCAN single point with independent-particle optics, 2 runs (40 atoms, 75 k-points, spin-polarised): 1.9 min (1 k-point for the optics, 176 empty bands) and 33 min (224 empty bands, k·p interpolation between the k-points) on 16 vCPUs.", "Together these used 13 vCPU-hours."]}}